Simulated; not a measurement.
{"property": "adsorption energy", "adsorbate": "tBuNH2", "adsorbate_name": "tert-butylamine", "adsorbate_formula": "C4H11N", "surface": "bare Mo(110)", "series": ["Adsorption of ammonia and the primary amines, RNH2, on bare Mo(110), changing the group R", "Adsorption of tBuNH2 on the close-packed faces of bare metals, changing the metal", "Adsorption of tBuNH2 on the metals, nitrides and oxides that meet in selective deposition, changing the surface"], "definition": "The energy of the slab with one adsorbate, less those of the relaxed clean slab and the free adsorbate, so that a negative one means binding. It has no zero-point, thermal or spin–orbit term.", "method": "Plane-wave PAW DFT, with a dipole correction and Gaussian smearing of 0.2 eV, extrapolated to none. r²SCAN+rVV10 relaxed the slabs at a cutoff of 570 eV with a Γ-centred 3×3 mesh. rev-vdW-DF2 and vdW-DF2 each relaxed the lowest structure and its references again, with no search of its own (so a looser form may be lower in it) and with the slab scaled to its own lattice, at 510 eV (570 for vdW-DF2). The free adsorbate is in a box, at Γ with 0.01 eV of smearing, relaxed from a conformer that the learned potential OrbMol chose. The DFT code's cutoffs are the middle of a smooth edge, and its single points have its search for lower electronic states. The slab's runs have no spin.", "slab": "The slab was cut from the bulk crystal, with 4 atomic layers. The lowest 2 are held at the bulk's places. Its cell has 64 Mo, and one adsorbate on one side, which is 0.89 per nm².", "search": "The learned potential PET-MAD with D3 and another learned potential proposed poses from 240 starts and 48 further moves. DFT took a few steps in 10 trials, and went on to relax 3. The search was for the whole molecule, and didn't look for its reactions, whose products may lie much lower. Starts were put in contact, so a barrier may lie between the gas and a structure here.", "known_errors": "Against 16 measured energies of NH₃ and small organic molecules on Cu, Ag, Au and Pt, r²SCAN+rVV10 failed our check. It missed them by 0.22 eV on average (31% of their mean), always binding too strongly, and changes between like cases by 0.22 eV (42%). The other methods' errors in the energies were 11% in rev-vdW-DF2, 34% in vdW-DF2 and 55% in RPBE (4 cases). Against the RPA on its own structures, on Cu, Ru, Mo and TiN, r²SCAN+rVV10 bound molecules more strongly by 0.42 eV on average (44%, in 38 cases), and atoms and radicals by 0.45 eV (12%, in 17). rev-vdW-DF2 did so by 21% and 13%. In 70 random cases, two searches that were at least as thorough as this one differed by over 0.05 eV in five (by up to 1.2 eV, or about 50%), and in a sixth only one of them found a minimum with the molecule whole. So a lower structure is missed in a few per cent or more. In 25 cases, 1.3 to 2 times the area moved the energy by 0.02 eV on average (1%), and 0.19 at most. On ten metallic faces two more held layers moved CO's and O's energies by 0.06 eV on average (2%), and by 0.13 at most.", "adsorption_energy_eV": {"r²SCAN+rVV10": -1.49, "rev-vdW-DF2": -1.34, "vdW-DF2": -1.0}, "agreement": "The 3 functionals agree on the sign. They span 0.49 eV, or 33% of r²SCAN+rVV10's value.", "log10_of_the_desorption_rate_per_s": {"about": "Only an estimate, which takes the binding energy for the barrier. Its prefactor of 1e16 per second is assumed, and could be off by two or three powers of ten. Each 0.1 eV of error in the energy is about another, and r²SCAN+rVV10 mostly binds too strongly, so the true rate is probably higher, and may lie outside the range. A reaction may come first.", "150 °C": {"r²SCAN+rVV10": -2, "range_over_the_functionals": [-2, 4]}, "300 °C": {"r²SCAN+rVV10": 3, "range_over_the_functionals": [3, 7]}}, "in_r²SCAN+rVV10": {"geometry": {"about": "A bond here is a distance within 0.4 Å of the sum of two covalent radii, or 0.3 Å with H.", "binding": "Its N is bonded to 1 Mo of the surface.", "bonds_to_the_surface": {"adsorbate N (which had bonds to 1 C and 2 H) to surface Mo": {"ang": [2.32], "bond_index_ICOBI": [0.34]}}, "height_of_its_lowest_N_over_the_outermost_Mo_ang": 2.44, "its_most_changed_bonds_free_and_adsorbed_ang": {"C–N": [[1.473, 1.501]], "C–H": [[1.09, 1.102], [1.09, 1.102], [1.093, 1.091], [1.091, 1.092]]}, "angles_free_and_adsorbed_deg": {"at its bonded N": [[106.1, 109.6, 109.6], [105.4, 107.8, 107.8]]}, "largest_move_in_the_slab_but_for_H_ang": {"Mo": 0.13}, "shortest_distance_to_its_periodic_images_ang": 7.17}, "parts_of_the_energy_eV": {"straining_the_slab": 0.1, "straining_the_adsorbate": 0.07, "joining_the_two_in_those_shapes": -1.66}, "rVV10's_term_within_the_whole_eV": -0.46, "bader_charges_e": {"net_on_the_adsorbate's_atoms": 0.01, "at_its_closest_bonds_before_and_after": {"adsorbate N (which had bonds to 1 C and 2 H)": [-1.03, -1.1], "surface Mo": [-0.07, 0.2]}}, "dipole_of_the_free_adsorbate_debye": 1.21, "work_function_clean_and_covered_eV": [4.74, 3.56], "d_band_centre_of_the_clean_site_from_the_fermi_level_eV": {"Mo": -0.22}, "structure": {"about": "In Å, from the slab's nearest atom, with z along the outward normal.", "cell_ang": [[10.891, 0.0, 0.0], [-3.63, 10.268, 0.0], [0.0, 0.0, 28.0]], "adsorbate": ["C -2.19 0.01 3.22", "C -0.78 0.56 3.37", "C -0.76 2.07 3.20", "C -0.21 0.18 4.74", "N 0.10 -0.05 2.32", "H -2.65 0.38 2.29", "H -2.20 -1.08 3.22", "H -2.82 0.37 4.03", "H -1.31 2.55 4.01", "H 0.26 2.47 3.19", "H -1.26 2.37 2.27", "H -0.20 -0.91 4.87", "H -0.82 0.61 5.54", "H 0.81 0.55 4.86", "H 1.05 0.27 2.48", "H 0.13 -1.06 2.49"], "nearest_atoms_of_the_slab": ["Mo 0.00 0.00 0.00", "Mo -0.90 2.57 -0.13", "Mo -2.73 -0.01 -0.13", "Mo 2.74 0.00 -0.15", "Mo 0.91 -2.58 -0.15", "Mo -3.64 2.57 -0.14", "Mo 1.84 2.57 -0.14", "Mo -1.81 -2.59 -0.14", "Mo -1.81 5.14 -0.13", "Mo -5.45 0.00 -0.13"]}}, "as_the_other_functionals_relaxed_it": {"rev-vdW-DF2": {"lattice_longer_by_percent": 0.1, "bond_from_its_N_to_Mo_ang": 2.33}, "vdW-DF2": {"lattice_longer_by_percent": 2.7, "bond_from_its_N_to_Mo_ang": 2.45}}, "orbital_levels_from_the_vacuum_eV": {"about": "An empty level within 1.2 eV of the vacuum is left out.", "r²SCAN+rVV10": {"free_adsorbate": {"highest_filled": -5.71}}}, "runs_below": "They are those on the slab with its adsorbate, and any that ran out of memory. The references' had like inputs, and are left out with their warnings. The first steps were stopped after six on purpose, which the DFT code can call a failure.", "run_times": ["relaxations with a learned potential, and not DFT (80 atoms): 23 s on one shared H100.", "search for poses with the learned potential PET-MAD-S 1.6.0 and D3 (80 atoms): 836 s on 16 vCPUs (AMD EPYC).", "r²SCAN+rVV10 first steps from several poses in the DFT code, 3 runs (80 atoms): 975 to 2,284 s each on 8 vCPUs (AMD EPYC).", "r²SCAN+rVV10 relaxation, 3 runs (80 atoms): 221 to 2,342 s each on 8 vCPUs (AMD EPYC).", "run in the DFT code that needed more memory, 2 runs: 310 to 564 s each on 8 vCPUs (AMD EPYC).", "r²SCAN+rVV10 single point (80 atoms): 498 s on 16 vCPUs (AMD EPYC).", "r²SCAN+rVV10 single point (80 atoms): 440 s on 8 vCPUs (AMD EPYC).", "rev-vdW-DF2 relaxation (80 atoms): 699 s on 8 vCPUs (AMD EPYC).", "rev-vdW-DF2 single point (80 atoms): 189 s on 8 vCPUs (AMD EPYC).", "vdW-DF2 relaxation (80 atoms): 2,410 s on 8 vCPUs (AMD EPYC).", "vdW-DF2 single point (80 atoms): 98 s on 16 vCPUs (AMD EPYC)."]}